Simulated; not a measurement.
{"formula": "Ba3CaIr2O9", "space_group": "C2/c", "property": "magnetic moments under pressure", "method": {"name": "r²SCAN, from cells of slightly less and more volume with the shape and atoms relaxed, at 0 K", "program": "dft", "known_error": "In our tests of r²SCAN on three strongly magnetic metals, the net moment's fall with pressure was within 12% of the measured one in two of them, but three times too small in YFe₂, and in 29 crystals whose d ln m/d ln V was 1 or more, another meta-GGA found no magnetic order in half, and typically differed by a factor of two in the rest."}, "notes": ["The values leave out spin–orbit coupling.", "The remaining notes are on the crystal's structure and ground state.", "The crystal's structure is within 0.1 Å of space group P6_3/mmc.", "Without a U, r²SCAN can turn an insulating oxide or halide with moments into a metal.", "The magnetic orders were compared without spin–orbit coupling, which is strong on Ir, and can change which is lowest.", "r²SCAN can give a metal moments that are too large, or that the real one lacks, and can choose the wrong order."], "caution": "Some of these results are doubtful; see the notes after them.", "values": {"log_moment_slope_with_log_volume": null, "hydrostatic_bulk_modulus_GPa": null}, "structure": {"cell": {"a": 5.895, "b": 10.217, "c": 14.572, "beta": 90.3}, "sites": [["Ba", "4e", 0, -0.0001, 0.25], ["Ba", "8f", 0.001, 0.3333, 0.5863], ["Ca", "4a", 0, 0, 0], ["Ir", "8f", 0.0022, 0.3332, 0.1638], ["O", "4e", 0, 0.4886, 0.25], ["O", "8f", 0.0041, 0.1795, 0.0882], ["O", "8f", 0.2268, 0.4103, 0.4131], ["O", "8f", 0.2334, 0.2554, 0.2515], ["O", "8f", 0.2354, 0.4104, 0.09]], "relaxed_in": "r²SCAN", "starting_structure": "a calculated one from the Materials Project"}, "ground_state": {"method": "r²SCAN", "program": "dft", "energy_above_hull_meV_per_atom": 8, "magnetic_order": "antiferromagnetic"}, "notes_on_the_results": {"notes": ["Under pressure the cell has a strain that costs next to nothing, so no slope is given.", "Its elastic constants didn't settle whether the structure is mechanically stable, and these results are for it with its symmetry kept.", "The remaining notes are on the crystal's structure and ground state.", "Another structure of this formula, one from the Materials Project in space group P-3m1, lies 5 meV per atom below the crystal.", "In its magnetic order, a distortion strains the crystal by up to 0.5% and shifts atoms by up to 0.06 Å, which is averaged out in the structure that is given.", "Spin–orbit coupling takes the ground state's density of states at the Fermi level from 0.22 to 0.52 per eV per atom. So large a change may come from a sharp peak, and is then unreliable.", "By the formula's charges, its Ir has four 5d electrons, and in an octahedron spin–orbit coupling usually leaves such an ion with no moment (J = 0). So the real crystal may well have no moments on Ir, and no order of them. In our tests K₂OsBr₆ and Ba₂YIrO₆ kept their moments even with the coupling, though both are really non-magnetic (Warzanowski et al., doi:10.1103/PhysRevB.108.125120, 2023; and Hammerath et al., arXiv:1707.06027, 2017)."]}, "run_times": {"this_property": ["r²SCAN relaxation in a fixed cell, 7 runs (60 atoms, 112 k-points, spin-polarised): from 4.6 min (1 step) to 17 min (6 steps) on 16 vCPUs (AMD EPYC), summing to 81 min."]}}